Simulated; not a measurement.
{"formula": "Cs2Mo15S19", "space_group": "R-3c", "property": "magnetic ground state among collinear orders", "method": {"name": "r²SCAN", "program": "dft", "known_error": "On metals with no moment on V to Ni or in an f shell in our tests, it told rightly whether a magnet has a net moment or is an antiferromagnet in 4 of 7, gave moments to 7 of 18 that have no magnetic order, and made weak magnets' moments several times too large. Its competing phases and elements may have used any of our builds. Put on one zero, their energies agreed within 0.13 meV per atom in nine of ten, but about one magnetic run in fifty ended in another state."}, "notes": ["The moments are spins alone, and a site's is that within a sphere whose radius is about 0.4 of its atom's shortest bond.", "A label such as Mo2 counts that element's sites, in the structure's order."], "caution": "Some of these results are doubtful; see the notes after them.", "structure": {"cell": {"a": 9.579, "c": 56.645}, "sites": [["Cs", "12c", 0, 0, 0.1139], ["Mo", "18e", 0.162, 0, 0.25], ["Mo", "36f", 0.0049, 0.1619, 0.7099], ["Mo", "36f", 0.0158, 0.1679, 0.9799], ["S", "12c", 0, 0, 0.0529], ["S", "12c", 0, 0, 0.177], ["S", "18e", 0.7027, 0, 0.25], ["S", "36f", 0.0118, 0.2996, 0.2861], ["S", "36f", 0.0236, 0.3842, 0.6833]], "relaxed_in": "r²SCAN", "starting_structure": "a measured one from the Crystallography Open Database"}, "values": {"magnetic_order": "antiferromagnetic", "kind_of_order_is_decided_in_this_method": false, "net_moment_μB_per_formula_unit": 0.0, "site_moments_μB": {"Mo2": 0.0, "Mo3": [0.2, -0.2], "S1": [0.04, -0.04], "S5": [0.03, -0.03]}, "list_of_orders": [{"order": "the ground state's order (spins opposed in none of the Mo3–Mo3 pairs at 2.66 Å, 2/3 at 6.91 Å and half at 7.77 Å)", "energy_meV_per_magnetic_atom": -1.1}, {"order": "spins opposed in none of the Mo3–Mo3 pairs at 2.66 Å, none at 6.91 Å and all at 7.77 Å", "energy_meV_per_magnetic_atom": -0.1}, {"order": "parallel spins", "energy_meV_per_magnetic_atom": 0}, {"order": "parallel spins on Mo3 with the smaller Mo3 opposed (0.2 μB on only 2/3 of the Mo)", "energy_meV_per_magnetic_atom": 4.4}, {"order": "spins opposed in all of the Mo3–Mo3 pairs at 2.66 Å, none at 6.91 Å and all at 7.77 Å (0.2 μB on only 2/3 of the Mo)", "energy_meV_per_magnetic_atom": 8.5}]}, "ground_state": {"method": "r²SCAN", "program": "dft", "energy_above_hull_meV_per_atom": 19}, "notes_on_the_results": {"notes": ["By their coarse meshes of k-points, the list's energies can be several meV off.", "The magnetic order is undecided, since the lowest states are too close to rank with confidence. One of them has a net moment of 2.2 μB per formula unit, and the values are for another. Spins are parallel out to 3.83 Å, and opposed in 2/3 of the Mo3–Mo3 pairs at 6.91 Å and in 2/3 at 7.25 Å. DFT often gives a metal weak moments that the real one lacks, so this one's may not be real.", "This is the lowest state found from 34 collinear starts. The list's distances and energies, per magnetic atom, are from rougher runs with fewer k-points, on the structure relaxed from parallel spins. With the full k-points, and relaxed only where that promised a gain, this state lies 1.5 meV per magnetic atom below parallel spins. Relaxing this order promised next to no gain, so its structure is the one to which the parallel start relaxed. The list leaves out further states, from +4.4 up. The atoms that count as magnetic here are 2/5 of the Mo."]}}